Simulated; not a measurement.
{"formula": "NiCu5", "space_group": "Amm2", "property": "relaxed structure and formation energy", "method": {"name": "r²SCAN", "program": "dft", "known_error": "On alloys and other crystals with few anions or none in our tests, it missed measured formation enthalpies by 0.05 eV per atom and volumes by 1.5% on average. Its competing phases and elements may have used any of our builds. Put on one zero, their energies agreed within 0.13 meV per atom in nine of ten, but about one magnetic run in fifty ended in another state."}, "notes": ["A learned potential took the relaxation's first steps, and DFT finished it. No distortion of lower symmetry was looked for, except any that an order of spins or orbitals brings, so the crystal may be unstable against one.", "The hull is built from a list of measured and predicted phases of these elements, in the same method. Most of those were relaxed by a learned potential and then loosely by DFT, which in a few left the potential's cell as it was.", "In our tests the cohesive energies of 22 transition metals missed by 0.4 eV per atom on average, and a compound carries its elements' errors in proportion.", "The states at the Fermi level are averaged over about 0.1 eV.", "A label such as Cu1 counts that element's sites, in the structure's order.", "The formation energy is relative to ferromagnetic fcc Ni and fcc Cu."], "structure": {"cell": {"a": 4.124, "b": 2.521, "c": 12.984}, "sites": [["Ni", "2a", 0, 0, 0], ["Cu", "2a", 0, 0, 0.334], ["Cu", "2a", 0, 0, 0.6646], ["Cu", "2b", 0.5, 0, 0.221], ["Cu", "2b", 0.5, 0, 0.5531], ["Cu", "2b", 0.5, 0, 0.8886]], "relaxed_in": "r²SCAN", "before_relaxation": {"source": "a calculated one from the Alexandria database", "space_group": "Amm2", "cell": {"a": 4.178, "b": 2.547, "c": 13.21}, "sites": [["Ni", "2a", 0, 0, 0], ["Cu", "2a", 0, 0, 0.334], ["Cu", "2a", 0, 0, 0.6646], ["Cu", "2b", 0.5, 0, 0.2214], ["Cu", "2b", 0.5, 0, 0.5535], ["Cu", "2b", 0.5, 0, 0.8889]]}}, "values": {"formation_energy_eV_per_atom": 0.029, "energy_above_hull_meV_per_atom": 29, "cohesive_energy_eV_per_atom": 3.99, "band_gap_eV": 0.0, "states_at_fermi_level_per_eV_per_atom": 0.43, "unenhanced_sommerfeld_coefficient_mJ_per_K2_per_mol_of_atoms": 1.02, "density_g_per_cm3": 9.26, "volume_Å3_per_atom": 11.25, "magnetic_order": "none", "dimensions_of_bonding": 3, "is_polar": true, "nearest_neighbours_Å": {"Cu–Cu": 2.48, "Ni–Cu": 2.48}, "neighbours": {"Ni": "10 Cu at 2.48 to 2.52 Å and 2 Ni at 2.52 Å [anticuboctahedron]", "Cu1": "2 Ni at 2.50 Å and 10 Cu (6 at 2.52, 2 at 2.53 and 2 at 2.54 Å) [anticuboctahedron]", "Cu2": "2 Ni at 2.48 Å and 10 Cu (4 at 2.52, 4 at 2.53 and 2 at 2.54 Å) [anticuboctahedron]", "Cu3": "12 Cu (2 at 2.51, 4 at 2.52 and 6 at 2.53 Å) [anticuboctahedron]", "Cu4": "8 Cu (2 at 2.48 and 6 at 2.52 Å) and 4 Ni at 2.51 Å [anticuboctahedron]", "Cu5": "10 Cu (2 at 2.48, 2 at 2.51 and 6 at 2.52 Å) and 2 Ni at 2.52 Å [anticuboctahedron]"}, "lowest_mixture_of_other_formulas": [{"formula": "Cu", "share_of_atoms": 0.833}, {"formula": "Ni", "share_of_atoms": 0.167}], "energy_above_that_mixture_meV_per_atom": 29}, "notes_on_the_results": {"notes": ["Another structure of this formula, one from Alexandria in space group Cmmm, lies 15 meV per atom below the crystal. That structure has a formation energy of 0.014 eV per atom and 11.2 Å³ per atom, and is listed with 6 atoms in its primitive cell. On its own mesh of k-points, that structure's gap is zero in r²SCAN.", "No lower state came from starting with parallel or opposed spins."]}, "run_times": {"relaxation_and_ground_state": ["The learned potential PET-OMat, first guess at the structure, which DFT may not use (6 atoms): 8 s on 4 vCPUs (Intel Xeon).", "r²SCAN single point, 9 runs: from 14 s (6 atoms, 480 k-points, light settings) to 75 s (12 atoms, 240 k-points, spin-polarised, light settings) on 4 vCPUs (Intel Xeon), summing to 5.7 min.", "r²SCAN single point, 2 runs (12 atoms, 240 k-points, spin-polarised, light settings): 27 to 32 s each on 16 vCPUs (Intel Xeon).", "r²SCAN relaxation (6 atoms, 560 k-points, 6 steps): 54 s on 4 vCPUs (Intel Xeon).", "r²SCAN single point with band energies (6 atoms, 864 k-points, bands at 518 k-points): 23 s on 16 vCPUs (Intel Xeon).", "Together these used 49 vCPU-minutes."]}}